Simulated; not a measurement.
{"formula": "Y2Pt2Ga", "space_group": "C2/c", "property": "plasma frequency and Fermi velocity", "method": {"name": "r²SCAN", "program": "The DFT code and BoltzTraP2 26.3.1", "known_error": "In our tests on 28 metals, its plasma frequencies missed the measured ones by 13% in the median and were mostly too high, most of all in the magnets Fe and FeSn, at 1.7 and 2.6 times the measured."}, "notes": ["BoltzTraP2 interpolated the bands from 2108 irreducible k-points. The sums over the Fermi surface are at 300 K, without spin–orbit coupling. The plasma frequency is Drude's, unscreened. All electrons are taken to have one mean free path λ, which isn't calculated. Correlations that make electrons heavier are left out."], "structure": {"cell": {"a": 9.758, "b": 5.52, "c": 7.879, "beta": 104.55}, "sites": [["Y", "8f", 0.1511, 0.1434, 0.1513], ["Pt", "8f", 0.1304, 0.3686, 0.4996], ["Ga", "4e", 0, 0.6652, 0.25]], "relaxed_in": "r²SCAN", "starting_structure": "a calculated one from the Alexandria database"}, "values": {"plasma_frequency_eV": 3.07, "rms_fermi_velocity_1e5_m_per_s": 3.63, "resistivity_times_mean_free_path_1e-16_ohm_m2": 20.5, "lowest_plasma_frequency_eV": 2.48, "highest_plasma_frequency_eV": 3.62, "resistivity_times_mean_free_path_along_best_axis_1e-16_ohm_m2": 15.6, "resistivity_times_mean_free_path_along_worst_axis_1e-16_ohm_m2": 26.8}, "ground_state": {"method": "r²SCAN", "program": "dft", "energy_above_hull_meV_per_atom": 66, "magnetic_order": "none"}, "notes_on_the_results": {"notes": ["The plasma frequency is 3.62 eV at 7° from the normal to the ab plane, 3.00 along b and 2.48 at 7° from a, with a root mean square of 3.07. On their own k-mesh, these sums have 0.56 states per eV and atom at the Fermi level.", "The resistivity times λ is 15.6 × 10⁻¹⁶ Ω m² at 5° from the normal to the ab plane, 22.4 along b and 26.8 at 5° from a, with a harmonic mean of 20.5."]}, "run_times": {"this_property": ["r²SCAN single point with band energies, 8 runs (10 atoms, 240 k-points): from 11 s (bands at 115 k-points) to 36 s (bands at 1,054 k-points) on 16 vCPUs (AMD EPYC), summing to 3.0 min.", "BoltzTraP2, band interpolation and Boltzmann transport, 4 runs (10 atoms): from 3 s (6 bands, 115 irreducible k-points) to 18 s (7 bands, 2,108 irreducible k-points) on 4 vCPUs (Intel Xeon), summing to 28 s.", "Together these used 51 vCPU-minutes."]}}